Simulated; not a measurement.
{"step": "HF* → F* + H*", "face": "Al₃Ti(110)", "about": "Part of a network of reactions for the thermal atomic layer deposition of Al3Ti on itself. The slab was cut from the crystal at rev-vdW-DF2's lattice (a = 3.833, c = 8.610 Å), and is 8.1 Å thick, with its lowest 57% of atoms held and Al outermost. In rev-vdW-DF2 it had the lowest surface energy of 23 endings of 9 low-index faces that aren't polar, each in its smallest cell, at chemical potentials midway between those of the film's equilibria with its two neighbouring solids. In rev-vdW-DF2's tests of this slab with Cl, CO and an adatom, a finer k-mesh than the energies' moved an energy of adsorption by up to 0.03 eV (1.9%), a wider cell (where the site was the same) by 0.007 eV (0.5%), and more held layers by 0.07 eV (4.5%), where the percentages are of those energies' mean size.", "method": "Plane-wave PAW DFT in our DFT code. rev-vdW-DF2 made the structures and vibrations, from starts that learned potentials proposed, and r²SCAN+rVV10, optB88-vdW and RPBE are single points on those structures. optB88-vdW is close kin to rev-vdW-DF2, so their agreement shows little, and RPBE has no dispersion, so it binds large fragments too weakly. A star marks what is adsorbed. Each fragment is alone in its cell on a clean face, where a film that grows is crowded and rough. Energies are electronic, with no zero-point energy unless they say so. The slab is Al66Ti18, with its lowest 48 atoms held, in a cell of 1.40 nm² by 22.5 Å, with a dipole correction. Its k-mesh is 2×2 shifted for structures and 3×3 shifted for energies, which are extrapolated from a Gaussian smearing of 0.2 eV. Each energy had a search for lower electronic states. rev-vdW-DF2's also tested for a magnet, and the other methods have spin only where it found one. Wavenumbers are with the slab held still, so by the reduced mass the stretch of a bond to one of its atoms is too low, by up to about half where that atom is much the lighter. Reactants and products are each at their lowest found, and apart, from runs that aren't among those timed here. Free molecules and solids were relaxed in rev-vdW-DF2 too, in cells and meshes of their own, and each method has one cutoff for them and the slab. Atoms count as bonded within 1.22 times the sum of their covalent radii plus 0.1 Å, and hollows of different stacking aren't told apart.", "search": "The learned potential PET-MAD began 18 scans and 40 guesses with the bonds half made, and refined the lowest, which it also tried at 24 other places. Another learned potential climbed from 32 copies of the lowest tops. DFT tried 2 of the lowest paths, and a lower one may exist. Moves between sites and conformers are taken to be faster than the step. One calculator jumped between all these structures, which is the likely cause of any warning on its trajectory's energy.", "known_errors": ["Against 15 barriers of small molecules on Ru, Rh, Ir and NiAl, derived from measurements (three are those of functionals that match molecular beams, one of them RPBE), the mean absolute error was 0.41 eV (46% of the mean size) in rev-vdW-DF2, 0.50 (55%) in r²SCAN+rVV10, 0.35 (39%) in optB88-vdW and 0.16 (18%) in RPBE. On average rev-vdW-DF2 put the 7 from the gas 0.56 eV (77%) too low, the 5 splittings on the surface 0.29 eV (31%) too low and the 3 recombinations 0.28 eV (22%) too high. In rev-vdW-DF2, 29 differences between them of over 0.2 eV (0.87 on average) were 58% off, and 86% had the right sign. So rev-vdW-DF2 missed our pass mark (0.2 eV and 25%, with differences under 50% off and 85% right in sign). RPBE met it. Trends between faces are barely tested. No measured case had a halogen, a precursor or a large ligand, or was on Mo or a silicide.", "A random 162 steps were searched again on PET-MAD alone, about three times as hard and from another seed. In rev-vdW-DF2 its top was over 0.1 eV lower (about 14% of a typical barrier) in 24, and that much higher in 11. Only 10 of the lower ones were converged saddles that lead to the products, and those were at most 0.5 eV lower.", "As a test of the program alone, VASP made r²SCAN+rVV10 single points on the same structures for 1099 steps of smaller fragments without spin. Its barriers differed from our DFT code's by a mean 0.004 eV (0.6% of their mean size), and by at most 0.03."], "outcome": "The top is a saddle that was converged on DFT's forces, with a negative curvature along its mode. DFT relaxations from its two sides gave the structures before and after it. Those could stop at 0.05 eV/Å, so either may be a shelf and no true minimum.", "top_above_the_reactants_eV": {"rev-vdW-DF2": 0.15, "r²SCAN+rVV10": 0.13, "optB88-vdW": 0.16, "RPBE": 0.29, "range": "0.16 eV, 88% of their mean size (0.03 eV without RPBE)"}, "top_above_the_free_molecule_eV": {"rev-vdW-DF2": -0.11, "r²SCAN+rVV10": -0.14, "optB88-vdW": -0.11, "RPBE": 0.16, "range": "0.30 eV, 231% of their mean size (0.03 eV without RPBE)", "signs": "differ, but only by RPBE's"}, "reaction_energy_eV": {"rev-vdW-DF2": -1.39, "r²SCAN+rVV10": -1.49, "optB88-vdW": -1.47, "RPBE": -1.09, "range": "0.40 eV, 29% of their mean size (0.10 eV without RPBE)", "signs": "agree"}, "rates": {"about": "By transition-state theory, at kT/h over the highest in free energy of the top and the two sides, with no tunnelling, diffusion or count of equivalent paths. Where two fragments meet, a constant is per site, and is to be multiplied by both coverages. The adsorbate's atoms vibrate harmonically on a rigid slab, with imaginary modes and those under 50 cm⁻¹ raised to that, which understates the entropy of what is loosely bound.", "°C": [200, 300, 400], "forward": {"rev-vdW-DF2_zero_point_change_to_the_top_eV": -0.1, "rev-vdW-DF2_prefactor_over_the_top_at_300_°C_per_s": "1.6e+11", "log10_rate_constant_per_s": {"rev-vdW-DF2": [10.7, 10.7, 10.8], "r²SCAN+rVV10": [10.9, 11.0, 11.0], "optB88-vdW": [10.6, 10.7, 10.8], "RPBE": [9.2, 9.5, 9.7], "range": [1.7, 1.5, 1.3], "range_without_RPBE": [0.3, 0.3, 0.2]}}, "backward": {"rev-vdW-DF2_zero_point_change_to_the_top_eV": -0.05, "rev-vdW-DF2_prefactor_over_the_top_at_300_°C_per_s": "1.9e+13", "log10_rate_constant_per_s": {"rev-vdW-DF2": [-2.7, 0.2, 2.2], "r²SCAN+rVV10": [-3.5, -0.5, 1.6], "optB88-vdW": [-3.6, -0.6, 1.6], "RPBE": [-1.0, 1.6, 3.4], "range": [2.6, 2.2, 1.8], "range_without_RPBE": [0.9, 0.8, 0.6]}}, "from_the_gas": {"about": "Of an ideal gas that is trapped at every collision, and then either leaves or takes this step, on 15 sites a nm².", "collisions_per_site_and_s_at_10_Pa": [18000.0, 16000.0, 15000.0], "log10_chance_per_collision": {"rev-vdW-DF2": [-0.4, -0.6, -0.7], "r²SCAN+rVV10": [-0.2, -0.4, -0.5], "optB88-vdW": [-0.3, -0.5, -0.7], "RPBE": [-3.0, -2.8, -2.6], "range": [2.8, 2.4, 2.1], "range_without_RPBE": [0.2, 0.2, 0.2]}}}, "in_rev-vdW-DF2": {"apart": {"HF*": "no bond to the slab", "F*": "F to 2 Al", "H*": "H to 2 Al and 1 Ti"}, "along_the_path": {"before": {"eV_against_the_top_on_the_structures_mesh": -0.12, "parting_F1–H2_Å": 0.96, "bonded": "no bond to the slab"}, "top": {"eV_against_the_top_on_the_structures_mesh": 0.0, "parting_F1–H2_Å": 1.11, "bonded": "F to 1 Al"}, "after": {"eV_against_the_top_on_the_structures_mesh": -1.62, "parting_F1–H2_Å": 2.43, "bonded": "F to 1 Al; H to 2 Al and 1 Ti"}}, "at_the_top": {"bonds_to_the_slab_Å": {"F1–Al(s)": [1.97]}, "own_bonds_Å": {"F1–H2": 1.11}, "bader_charge_e": -0.53, "bader_charges_e": {"F1": -0.81, "H2": 0.27}, "work_function_eV": {"clean": 4.3, "with_it": 4.39}, "largest_move_of_a_slab_atom_Å": 0.13, "wavenumbers_cm-1": "530i 81 161 446 508 1372", "structure_Å": "F1 0.00 0.00 1.89; H2 -0.89 -0.34 1.31; Al(s) 0.48 0.59 0.07"}}, "notes": ["No barrier was sought between the gas and its adsorbed state."], "run_times": ["a search for a fragment's poses with the learned potential PET-MAD (86 atoms): 90 s on 16 vCPUs (AMD EPYC).", "a search for a step's saddles with the learned potential PET-MAD (86 atoms): 572 s on 16 vCPUs (AMD EPYC).", "rev-vdW-DF2 search for a saddle and its ends in our DFT code, with the learned potential PET-MAD choosing the steps (86 atoms): 565 s on 16 vCPUs (Intel Xeon).", "rev-vdW-DF2 relaxation of a slab in our DFT code (84 atoms): 22 s on 16 vCPUs (AMD EPYC).", "rev-vdW-DF2 single point on a slab in our DFT code, with a search for lower electronic states, 3 runs (84 to 86 atoms): 23 to 285 s each on 16 vCPUs (AMD EPYC).", "r²SCAN+rVV10 single point on a slab in our DFT code, with a search for lower electronic states, 2 runs (84 to 86 atoms): 110 to 140 s each on 16 vCPUs (AMD EPYC, Intel Xeon).", "optB88-vdW single point on a slab in our DFT code, with a search for lower electronic states, 2 runs (84 to 86 atoms): 43 to 61 s each on 16 vCPUs (AMD EPYC, Intel Xeon).", "RPBE single point on a slab in our DFT code, with a search for lower electronic states, 2 runs (84 to 86 atoms): 31 to 79 s each on 16 vCPUs (AMD EPYC, Intel Xeon).", "searches for saddles and their ends with a learned potential, and not DFT (86 atoms): 15 s on one shared H100.", "rev-vdW-DF2 force constants of an adsorbate by finite differences in our DFT code (86 atoms): 111 s on 16 vCPUs (AMD EPYC)."]}